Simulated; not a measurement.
{"formula": "RaNpO3", "space_group": "Imma", "property": "magnetic ground state among collinear orders", "method": {"name": "r²SCAN", "program": "dft", "known_error": "On compounds of Ce, Yb and the actinides in our tests, it told rightly whether a magnet has a net moment or is an antiferromagnet in 29 of 41, and gave moments to 30 of 43 that have no magnetic order."}, "notes": ["The moments are spins alone, and a site's is that within a sphere whose radius is about 0.4 of its atom's shortest bond.", "The values with spin–orbit coupling rest on a further run, with no atom moved and the spins started along c. All the others leave it out. A small change in an actinide's spin doesn't show that the coupling matters little.", "Nearly all the compounds of Ra from which the hull is built are copies of like elements' compounds, so a missing competing phase is likelier than usual.", "A partly filled 5f shell has several states in r²SCAN, and a calculation can end in one that is up to 0.1 eV per atom above the lowest, with another gap and another ranking of the magnetic orders.", "The moments on neptunium are the spins alone, without the orbital moment, which opposes the spin and is usually as large or larger. The real moments on neptunium, and their order, may be quite different, or they may vanish.", "r²SCAN puts the filled 5f levels of neptunium too high and the empty ones too low, so the real gap may be much wider than r²SCAN's, as it was by 1.5 to 2 eV in our tests of three dioxides.", "With spin–orbit coupling a gap in r²SCAN is usually too narrow, so it needn't be nearer the real one than the gap without."], "caution": "Some of these results are doubtful; see the notes after them.", "values": {"magnetic_order": "antiferromagnetic", "kind_of_order_is_decided_in_this_method": true, "net_moment_μB_per_formula_unit": 0.0, "site_moments_μB": {"Np": [2.6, -2.6]}, "with_spin_orbit": {"sizes_of_spin_moments_μB": {"Np": 2.45}}, "without_it_on_the_same_k_points": {"sizes_of_spin_moments_μB": {"Np": 2.6}}, "list_of_orders": [{"order": "the ground state's order (spins opposed in all of the Np–Np pairs at 4.43 Å, all at 4.46 Å and none at 6.29 Å)", "energy_meV_per_magnetic_atom": -9.8}, {"order": "spins opposed in half of the Np–Np pairs at 4.43 Å, all at 4.46 Å and 2/5 at 6.29 Å", "energy_meV_per_magnetic_atom": -8.1}, {"order": "spins opposed in none of the Np–Np pairs at 4.43 Å, all at 4.46 Å and 4/5 at 6.29 Å", "energy_meV_per_magnetic_atom": -6.5}, {"order": "spins opposed in all of the Np–Np pairs at 4.43 Å, half at 4.46 Å and 3/5 at 6.29 Å", "energy_meV_per_magnetic_atom": -6.4}, {"order": "parallel spins", "energy_meV_per_magnetic_atom": 0}]}, "structure": {"cell": {"a": 6.286, "b": 8.87, "c": 6.327}, "sites": [["Ra", "4e", 0, 0.25, 0.4964], ["Np", "4a", 0, 0, 0], ["O", "4e", 0, 0.25, 0.9432], ["O", "8g", 0.25, 0.0304, 0.25]], "relaxed_in": "r²SCAN", "starting_structure": "a guess, made by putting other elements into another crystal's structure, with its cell estimated from like compounds, by learned potentials and a fit to DFT's volumes"}, "ground_state": {"method": "r²SCAN", "program": "dft", "energy_above_hull_meV_per_atom": 0}, "notes_on_the_results": {"notes": ["By their coarse meshes of k-points, the list's energies can be several meV off.", "The crystal's relaxation began in space group Pnma with 20 atoms in the primitive cell, and ended within 0.03 Å of the higher symmetry of space group Imma.", "Spins are opposed in all of the Np–Np pairs at 4.43 Å and in all at 4.46 Å. The spins form alternating (011) layers, 2.6 Å apart. The pairs that O bridges at over 140° are Np–O–Np at 4.43 Å (162°) and 4.46 Å (166°), all opposed.", "This is the lowest state found from 18 collinear starts. The list's distances and energies, per Np, are from rougher runs with fewer k-points, on the structure relaxed from parallel spins. With the two compared states relaxed and with the full k-points, this state lies 9.8 meV per Np below parallel spins. The list leaves out further states, from −6.4 up.", "A run with spin–orbit coupling can settle in several states, so it was started both afresh and from the saved density of a run without the coupling. The start from the density gives the values with the coupling, since it ended 146 meV per Np atom below the fresh start, which had a gap of 1.24 eV. These starts can't rule out a still lower state. Each run that read the density was on the DFT code, and its time includes a repeat of the run that saved it."]}}